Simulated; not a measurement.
{"formula": "MoPt5", "space_group": "Cmmm", "property": "optical response and colour of a metal", "method": {"name": "r²SCAN", "program": "dft", "known_error": "In our tests on 21 metals, its reflectance near 633 nm missed the measured one by 4 percentage points in the median, but by 19 to 28 in copper, TiN and AuAl₂, and in an earlier test by 38 in VN."}, "notes": ["The spectrum is that of independent particles, without local fields or spin–orbit coupling. The free electrons' damping isn't calculated, but taken as 0.1 eV. The transitions between bands are smeared by 0.1 eV, and their lifetimes, which would smooth peaks and dips, are left out.", "A reflectance is a flat surface's at normal incidence, and the colour is that of its mirror reflection in daylight. They and ε are means over polarisations. The film is free-standing and has that mean ε, and the sunlight is AM1.5G. The sphere is far smaller than the wavelength, and a value for a range is a mean over photon energy.", "These are the figures of the magnetic order that is given, and can change much with that order. The plasma energy and colour can be far off if the moments are false.", "The lowest plasmon is taken as the first energy at which ε₁ rises through zero with an ε₂ under 2, or under 5 if that zero is sharp.", "The remaining notes are on the crystal's structure and ground state.", "r²SCAN can give a metal moments that are too large, or that the real one lacks, and can choose the wrong order."], "caution": "The crystal's structure or ground state is in some doubt; see the notes after the results.", "structure": {"cell": {"a": 3.907, "b": 11.852, "c": 3.958}, "sites": [["Mo", "2a", 0, 0, 0], ["Pt", "2c", 0.5, 0, 0.5], ["Pt", "4i", 0, 0.3409, 0], ["Pt", "4j", 0, 0.164, 0.5]], "relaxed_in": "r²SCAN", "starting_structure": "a calculated one from the Alexandria database"}, "values": {"unscreened_plasma_energy_of_free_electrons_eV": 4.75, "least_unscreened_plasma_energy_over_polarisations_eV": 3.66, "polarisation_of_plasmon_and_onset": "along c", "lowest_plasmon_eV": null, "interband_onset_eV": null, "reflectance_percent": {"450 nm": 68, "550 nm": 69, "633 nm": 71, "650 nm": 71}, "permittivity_at_633_nm": {"ε1": -14, "ε2": 43}, "interband_ε2": {"0.5 eV": 118, "0.75 eV": 75, "1 eV": 57, "1.25 eV": 57, "1.5 eV": 56, "2 eV": 41, "3 eV": 21, "5 eV": 6.1}, "plasmonic_quality_−ε1/ε2_at_633_nm": 0.32, "colour_CIELAB": {"L*": 87, "a*": 0, "b*": 1, "C*": 2}, "sunlight_absorbed_by_an_opaque_piece_percent": 29, "daylight_through_a_10_nm_film_percent": 10, "width_of_hyperbolic_range_eV": 0.0, "absorption_of_a_small_sphere_in_water_um2_per_um3": {"400 to 700 nm": 8.4, "700 to 1350 nm": 2.5}, "mean_interband_ε2_from_800_to_2500_nm": 68}, "ground_state": {"method": "r²SCAN", "program": "dft", "energy_above_hull_meV_per_atom": 40, "magnetic_order": "ferromagnetic", "kind_of_order_is_decided_in_this_method": false}, "notes_on_the_results": {"notes": ["The free electrons' plasma energy is 4.75 eV (5.1 along a, 3.7 along b and 5.3 along c). The plasmon is given for light polarised along c, where the crystal conducts best. That polarisation's ε₁ first rises through zero at 7.51 eV, but with an ε₂ of 4.1 that is too damped to count as a plasmon. With such a loss a zero counts only if its width is under a fifth of its energy, and this one's width is 5.11 eV. That polarisation has no plasmon up to 24 eV.", "For light polarised along c, the ε₂ of the transitions between bands is already over 1 at 0.3 eV, the lowest energy that is looked at, so no onset is given.", "At 633 nm, depending on the polarisation, it reflects 70% along a, 70% along b and 72% along c, a contrast of 3 points by the unrounded values.", "The absorption of a small sphere of it in water has no strong, clear peak between 0.5 and 5 eV, but rises to 80 μm² per μm³ by 5 eV. The sphere's plasmon needs ε₁ near −3.5 and a small ε₂.", "From 0.69 eV to 1.64 eV, ε₁ is negative for one polarisation and positive for another, and that is the widest of several such stretches. But to count as hyperbolic it has to be larger in size than ε₂ in both, and no such range is 0.05 eV wide. Within that stretch it comes nearest at 1.01 eV, where ε is −14 + 55i along a, 20 + 58i along b and −22 + 64i along c.", "The remaining notes are on the crystal's structure and ground state.", "The magnetic order is undecided, since the lowest states are too close to rank with confidence.", "The moments vanish in a run with spin–orbit coupling, so the magnetic order that is given may exist only without it."]}, "run_times": {"this_property": ["r²SCAN single point with independent-particle optics (6 atoms, 972 k-points, 114 bands, k·p interpolation between the k-points, spin-polarised): 3.5 min on 4 vCPUs (AMD EPYC)."]}}